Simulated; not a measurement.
{"material": "amorphous Sb₄₆Te₃₉Se₁₅", "family": "selector and phase-change alloys", "design": {"base": "Sb", "second": "Te", "second_percent": 39, "third": "Se", "third_percent": 15, "fourth": null, "fourth_percent": 0}, "nominal_atomic_percent": {"Sb": 46.0, "Se": 15.0, "Te": 39.0}, "method": "One cell of this glass, which learned potentials quenched from the melt and DFT then relaxed. One cell's values scatter about the glass's. The melts were cooled under a load, which was chosen to bring six trial glasses near their measured densities. So fast a quench leaves more disorder than a real glass has, and the composition may really crystallise or unmix. VASP then calculated the cells in r²SCAN+rVV10 at one k-point, without spin. A cell counts as relaxed if no force is over 0.15 eV/Å. A learned potential proposes how the ions follow a strain or a field, and directions in which it slides are pinned. That can leave one cell's modulus a fifth too high. The moduli are Voigt's averages, an upper bound. Neighbours are counted within 0.4 Å of the sum of their covalent radii but not across four-membered rings, and their means are over the atoms. The mean bond length averages each kind of bond's median. The formation energy is from the elements' crystals and molecules, whose runs had their own cutoff and k-meshes, with no correction. The electrons' responses are plain r²SCAN's. The spectrum is of independent electrons on a finer mesh, with the empty bands raised by HSE06's shift. Tauc's line is fitted where α is 100,000 to 400,000 per cm. The index is at 1550 nm, from that spectrum alone. The index leaves out the defects' absorption, below the Tauc gap or under 0.25 eV in r²SCAN. A nearly gapless cell's index can be a fifth from the others'.", "check_against_measurements": {"summary": "Against measurements on chalcogenide films and glasses, this method's mean error, and its root-mean-square error in a change, were: density 3% low and 4% (32 cases, and 1 with no value); Young's modulus 14% low and 20% (32 cases); index 7% high and 11% (18 cases); dielectric constant κ 4% high and 24% (8 cases, and 2 with no value); Tauc gap 22% low and 29% (27 cases). Over amorphous materials of all sorts, they were 1% high and 2% for 50 bond lengths, and 1% high and 13% for 53 coordination numbers. Between like materials the Tauc gap did no better than predicting no change. There were too few cases to judge dielectric constant κ. No formation energy or thermal conductivity was compared.", "properties": {"density": {"bar": "met", "least_change_taken_as_resolved": "10%"}, "Young's modulus": {"bar": "missed, with an error in a change of 20%, against a bar of 13% and 44% for predicting no change", "least_change_taken_as_resolved": "22%"}, "refractive index": {"bar": "missed, with an error in a change of 11%, against a bar of 3.5% and 22% for predicting no change", "least_change_taken_as_resolved": "13%"}, "mean bond length": {"bar": "missed, with an error in a change of 2.7% among films, against a bar of 2% and 22% for predicting no change", "least_change_taken_as_resolved": "4%"}, "mean coordination number": {"bar": "missed, with an error in a change of 13% (15% among films), against a bar of 10% and 69% for predicting no change", "least_change_taken_as_resolved": "17%"}}, "failed": {"Tauc gap, between like materials": "an error in a change of 29%, against a bar of 9% and 24% for predicting no change"}}, "atoms_in_the_cell": {"Sb": 46, "Se": 15, "Te": 39}, "density_g_per_cm3": 5.742, "youngs_modulus_gpa": 18.381, "mean_coordination": 2.72, "mean_bond_length_angstrom": 2.848, "formation_energy_ev_per_atom": -0.034, "static_dielectric_constant": 43.83, "refractive_index": 4.654, "tauc_gap_ev": 0.737, "bulk_modulus_gpa": 18.215, "shear_modulus_gpa": 6.901, "electronic_dielectric_constant": 17.485, "hse06_gap_between_levels_at_gamma_ev": 0.805, "failures": [], "structure_from_the_learned_potential": {"cubic_cell_side_angstrom": 14.919, "positions_angstrom": {"Sb": [[0.267, 11.516, 0.406], [14.273, 7.72, 1.772], [2.139, 2.412, 8.419], [14.524, 8.162, 6.297], [3.241, 5.132, 14.062], [0.904, 6.14, 12.549], [10.439, 10.939, 2.482], [1.556, 4.517, 1.407], [11.807, 0.454, 3.458], [5.025, 0.81, 11.673], [13.039, 3.903, 5.586], [10.251, 14.048, 12.675], [4.611, 11.796, 14.292], [5.083, 0.034, 7.351], [10.766, 5.595, 1.97], [5.094, 10.543, 7.948], [13.365, 2.92, 13.32], [11.653, 6.934, 12.592], [11.777, 8.019, 4.711], [6.716, 12.136, 1.468], [10.575, 1.38, 7.334], [4.118, 3.063, 5.145], [11.826, 9.384, 8.759], [7.512, 14.102, 11.307], [12.182, 14.349, 9.62], [11.444, 12.891, 0.554], [4.423, 6.415, 8.81], [5.57, 5.3, 2.021], [8.883, 2.811, 14.298], [2.055, 11.872, 6.546], [7.542, 6.725, 12.779], [1.45, 0.31, 10.368], [13.777, 11.581, 11.679], [5.012, 8.063, 6.487], [4.248, 10.136, 10.714], [8.356, 10.374, 5.573], [5.775, 1.257, 0.612], [2.447, 2.694, 12.682], [6.915, 7.862, 1.309], [8.583, 5.493, 5.513], [7.879, 10.998, 8.445], [9.332, 5.676, 9.549], [6.39, 1.287, 4.993], [3.012, 9.149, 1.804], [14.745, 6.278, 8.459], [14.584, 0.02, 6.207]], "Se": [[11.737, 7.857, 0.977], [0.715, 3.827, 11.078], [5.998, 5.373, 4.636], [6.047, 2.916, 13.52], [9.268, 7.333, 3.568], [9.47, 5.497, 14.115], [13.92, 10.382, 7.586], [2.6, 0.933, 6.271], [10.903, 10.241, 6.046], [13.876, 5.345, 14.181], [0.684, 12.97, 4.692], [12.974, 5.508, 3.427], [7.364, 4.829, 11.031], [5.623, 7.907, 10.576], [4.147, 14.584, 13.952]], "Te": [[13.127, 14.526, 12.3], [14.792, 13.322, 8.88], [0.794, 5.051, 6.027], [7.786, 13.861, 8.435], [14.296, 1.805, 3.803], [5.78, 9.674, 3.163], [7.808, 7.561, 7.328], [2.798, 12.201, 1.674], [11.755, 4.738, 10.806], [4.771, 12.34, 5.578], [10.823, 11.779, 10.062], [8.836, 12.792, 3.951], [4.955, 2.612, 8.83], [4.915, 14.409, 3.407], [6.601, 11.213, 11.822], [7.876, 3.29, 2.03], [9.556, 1.434, 11.215], [0.687, 1.661, 14.617], [1.431, 12.111, 12.693], [3.156, 2.393, 2.49], [13.057, 2.364, 8.274], [10.232, 2.501, 4.759], [4.693, 8.577, 14.5], [12.407, 10.65, 14.007], [11.994, 13.769, 5.844], [8.494, 3.389, 8.005], [2.936, 6.428, 3.059], [8.741, 10.634, 0.165], [3.706, 13.607, 10.006], [2.05, 7.626, 9.617], [9.399, 8.4, 11.418], [0.963, 8.656, 14.492], [13.904, 13.942, 1.373], [14.168, 10.173, 3.062], [11.61, 2.514, 0.624], [8.12, 14.601, 14.911], [13.623, 8.526, 10.97], [11.561, 6.295, 6.991], [2.183, 9.207, 5.467]]}}, "structure_relaxed_by_dft": {"cubic_cell_side_angstrom": 15.039, "positions_angstrom": {"Sb": [[0.232, 11.62, 0.336], [14.408, 7.925, 1.964], [2.215, 2.435, 8.413], [14.61, 8.358, 6.339], [3.177, 5.196, 14.201], [0.885, 6.239, 12.653], [10.597, 11.231, 2.42], [1.582, 4.502, 1.478], [11.744, 0.433, 3.603], [5.141, 0.746, 11.924], [13.198, 3.944, 5.699], [10.642, 13.558, 12.322], [4.712, 11.804, 14.294], [5.232, 15.037, 7.354], [10.957, 5.613, 2.132], [4.99, 10.557, 7.937], [13.558, 2.972, 13.381], [11.601, 6.904, 12.796], [11.75, 8.176, 4.825], [6.805, 12.239, 1.33], [10.663, 1.559, 7.6], [3.961, 3.031, 5.044], [11.742, 9.34, 8.827], [7.605, 14.148, 11.833], [12.578, 14.693, 9.526], [11.588, 13.165, 0.476], [4.22, 6.391, 9.047], [5.717, 5.315, 2.165], [9.14, 3.06, 14.393], [2.213, 12.138, 6.461], [7.415, 6.702, 12.956], [1.657, 0.222, 10.302], [14.005, 11.605, 11.652], [5.045, 7.951, 6.662], [4.333, 10.097, 10.751], [8.364, 10.615, 5.474], [5.93, 1.212, 0.689], [2.502, 2.804, 12.737], [6.865, 7.95, 1.343], [8.686, 5.625, 5.639], [7.773, 11.227, 8.306], [9.287, 5.723, 9.759], [6.334, 1.359, 4.92], [3.032, 9.337, 2.018], [14.884, 6.433, 8.502], [14.746, 0.058, 6.155]], "Se": [[11.916, 7.848, 1.072], [0.787, 3.992, 11.144], [6.192, 5.353, 4.775], [6.075, 2.85, 13.753], [9.365, 7.39, 3.625], [9.342, 5.713, 14.556], [13.888, 10.428, 7.796], [2.525, 1.04, 6.206], [10.876, 10.375, 6.1], [13.978, 5.399, 14.272], [0.797, 13.245, 4.619], [13.101, 5.627, 3.636], [7.411, 4.727, 11.275], [5.666, 7.837, 10.653], [4.149, 14.644, 14.065]], "Te": [[13.396, 14.546, 12.306], [0.067, 13.441, 8.816], [0.838, 5.151, 6.115], [7.754, 14.081, 8.476], [14.248, 1.882, 3.83], [5.775, 9.728, 3.236], [7.799, 7.72, 7.404], [2.778, 12.242, 1.593], [11.575, 4.648, 11.08], [4.877, 12.418, 5.387], [10.943, 12.167, 9.735], [8.956, 13.061, 3.923], [5.058, 2.575, 8.732], [4.926, 14.447, 3.411], [6.649, 11.134, 11.98], [8.175, 2.822, 2.006], [9.818, 1.062, 11.411], [0.731, 1.649, 14.64], [1.538, 11.83, 12.6], [3.059, 2.254, 2.429], [13.303, 2.446, 8.45], [10.352, 2.577, 4.981], [4.615, 8.727, 14.729], [12.464, 10.853, 14.001], [12.139, 13.878, 5.896], [8.506, 3.433, 8.132], [3.18, 6.32, 3.066], [8.838, 10.647, 0.183], [3.934, 13.655, 10.066], [1.986, 7.957, 9.661], [9.316, 8.37, 11.655], [0.828, 8.747, 14.718], [14.008, 14.096, 1.48], [14.134, 10.53, 2.92], [11.788, 2.607, 0.562], [8.035, 14.514, 14.796], [13.451, 8.476, 11.029], [11.699, 6.545, 7.21], [2.114, 9.418, 5.532]]}}, "run_times": ["melt and quench on a learned NEP in LAMMPS, and an anneal on PET-MAD-S 1.6, 6 runs (100 atoms): 924 to 1,242 s each on 4 vCPUs (AMD EPYC).", "r²SCAN+rVV10 relaxation in VASP, 5 runs (100 atoms): 1,068 to 1,898 s each on 16 vCPUs (AMD EPYC, Intel Xeon).", "r²SCAN response to a field in VASP, 2 runs (100 atoms): 3,010 to 3,272 s each on 16 vCPUs (AMD EPYC).", "r²SCAN+rVV10 force constants in VASP, 2 runs (100 atoms): 546 to 1,030 s each on 16 vCPUs (AMD EPYC).", "r²SCAN+rVV10 elastic constants in VASP, 5 runs (100 atoms): 958 to 1,652 s each on 16 vCPUs (AMD EPYC).", "HSE06 levels in VASP, 4 runs (100 atoms): 196 to 252 s each on 16 vCPUs (AMD EPYC).", "r²SCAN optical spectrum in VASP, 4 runs (100 atoms): 545 to 1,186 s each on 16 vCPUs (AMD EPYC, Intel Xeon).", "r²SCAN response to a field in VASP, with no result, 2 runs: 92 to 8,057 s each on 16 vCPUs (Intel Xeon)."]}